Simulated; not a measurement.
{"formula": "MgCoSnO4", "space_group": "Imma", "property": "band gap", "method": {"name": "HSE06, without phonons or spin–orbit coupling, but for the values that name the coupling", "program": "dft", "known_error": "In our tests on 44 magnetic insulators of 3d metals, HSE06 missed the measured gap, mostly an edge of absorption, by 0.7 eV on average, and was usually too wide."}, "notes": ["Whether the gap is direct is judged in the zone of the magnetic cell, which is twice as large as the crystal's primitive cell and folds its bands.", "Excitations within a partly filled d shell can absorb light far below this gap.", "That is with the moments along c, and is only an estimate, since a magnet's band edges may be other states in the two methods.", "The remaining notes are on the crystal's structure and ground state.", "r²SCAN+U can choose the wrong magnetic order, or give one to a crystal that really has none."], "values": {"band_gap_eV": 2.88, "gap_type": "direct", "least_direct_gap_eV": 2.88, "band_gap_with_spin_orbit_eV": 2.88, "sizes_of_the_largest_moments_within_atomic_spheres_μB": {"Co": 2.63}}, "structure": {"cell": {"a": 6.03, "b": 6.221, "c": 8.714}, "sites": [["Mg", "4e", 0, 0.25, 0.6369], ["Co", "4c", 0.25, 0.25, 0.25], ["Sn", "4a", 0, 0, 0], ["O", "8h", 0, 0.0151, 0.2335], ["O", "8i", 0.2327, 0.25, 0.0007]], "relaxed_in": "r²SCAN+U (U = 2.3 eV on Co)", "starting_structure": "a calculated one from the Alexandria database"}, "ground_state": {"method": "r²SCAN+U", "program": "dft", "energy_above_hull_meV_per_atom": 6, "band_gap_eV": 1.99, "band_gap_with_spin_orbit_eV": 1.99, "magnetic_order": "antiferromagnetic"}, "notes_on_the_results": {"notes": ["Spin–orbit coupling doesn't change the gap in r²SCAN+U on this structure, and so is taken not to change HSE06's."]}, "run_times": {"this_property": ["HSE06 single point with band energies (28 atoms, 24 k-points, bands at 4 k-points, spin-polarised): 98 s on 16 vCPUs (AMD EPYC)."]}}